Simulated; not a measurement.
{"formula": "CsRbB2Cl8", "space_group": "P-3", "property": "orbital make-up of the electronic states", "method": {"name": "r²SCAN+rVV10, with Löwdin's projections of the states", "program": "our DFT code", "known_error": "In our tests on 61 crystals, our DFT code and VASP agreed within 0.05 eV on a centre and 1 point on a share nine times in ten, but another choice of orbitals often changes a share by 10 to 60% of itself, and typically moves a centre by 0.1 eV, or by 0.3 for an early metal's d and 0.7 for a metal's p."}, "notes": ["Our DFT code projects the states on free atoms' orbitals, made orthogonal by Löwdin's method, and our own script averages over energy, so counts and shares are approximate.", "A shell's centre is the mean energy of the middle 80% of its filled states, over all its element's atoms, and its marks are the means around their 10% and 90% points. Its count includes its share of the bonds, so a formally empty shell has one too.", "Energies are from the valence-band top, and states are counted down to −17 eV. A shell may have gaps between its marks, so its centre is a mean and needn't be a level. Weight in a distant band can pull a mark far out, and the centre too.", "The shares of the highest filled and the lowest empty state are means over any states that are degenerate with them. Those within 0.3 eV can differ, since a flatter band nearby can outweigh that state.", "The empty d shell of Cs isn't projected on, so the other atoms' shares take in part of that weight.", "These states are calculated without spin–orbit coupling, which would split Cs 5p and Rb 4p.", "The remaining notes are on the crystal's structure and ground state.", "The gap of a halide in r²SCAN+rVV10 is typically 25 to 35% too narrow, by our tests."], "caution": "Some of these results are doubtful; see the notes after them.", "values": {"filled_shells": {"Cs 5p": {"electrons_per_atom": 6.0, "centre_eV": -5.82, "lower_mark_eV": -6.0, "upper_mark_eV": -5.5}, "Rb 4p": {"electrons_per_atom": 6.0, "centre_eV": -8.58, "lower_mark_eV": -8.6, "upper_mark_eV": -8.6}, "B 2p": {"electrons_per_atom": 2.1, "centre_eV": null, "lower_mark_eV": null, "upper_mark_eV": -3.5}, "Cl 3p": {"electrons_per_atom": 5.3, "centre_eV": -1.47, "lower_mark_eV": -4.4, "upper_mark_eV": -0.1}}, "shares_within_0.3_eV_of_the_valence_band_top_percent": {"Cl 3p": 99, "the rest": 1}, "shares_within_0.3_eV_of_the_conduction_band_bottom_percent": {"Cl 3p": 6, "B 2p": 2, "the rest": 93}, "shares_of_the_highest_filled_state_percent": {"Cl 3p": 99, "the rest": 1}, "shares_of_the_lowest_empty_state_percent": {"Cl 3p": 2, "the rest": 98}}, "structure": {"cell": {"a": 6.254, "c": 9.726}, "sites": [["Cs", "1a", 0, 0, 0], ["Rb", "1b", 0, 0, 0.5], ["B", "2d", "1/3", "2/3", 0.2247], ["Cl", "2d", "1/3", "2/3", 0.0342], ["Cl", "6g", 0.0265, 0.4214, 0.2876]], "relaxed_in": "r²SCAN+rVV10", "starting_structure": "a calculated one from the Alexandria database"}, "ground_state": {"method": "r²SCAN+rVV10", "program": "our DFT code", "energy_above_hull_meV_per_atom": 19, "magnetic_order": "none"}, "notes_on_the_results": {"notes": ["Part of B 2p lies far down, among the s bands, which pull its lower mark down to −14.0 eV, and can pull its centre too, which comes out at −7.25 eV, so neither is given as a value.", "The highest energy at which Cs 5p holds most of the states is −5.59 eV, and the next band begins 1.65 eV above that. The highest energy at which Rb 4p holds most of the states is −8.54 eV, and the next band begins 2.25 eV above that.", "The rest of the states lies in shells that aren't named, such as most elements' outer s, or in no orbital, as between the atoms. At the conduction-band bottom it is so large that the named shells are a poor description. Most metals' empty p shells aren't projected on, so their neighbours' counts and shares take in part of that weight."]}, "run_times": {"this_property": ["Our DFT code, r²SCAN+rVV10 single point with density of states (12 atoms, 75 k-points, 600-point k-mesh for the density of states): 16 s on 16 vCPUs (Intel Xeon)."]}}